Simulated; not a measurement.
{"formula": "Zn2SeS", "space_group": "R3m", "property": "point defect", "of": {"defect": "Al on Zn's site", "site": ["Zn", "3a", 0, 0, 0]}, "method": {"name": "r²SCAN supercell at one k-point, searched from several starting structures in PBEsol, corrected for its size, and set against HSE06's band edges", "program": "VASP 6.6.1, with our DFT code for the band edges and the permittivity, and pydefect 0.10.1 for the correction", "known_error": "Twenty donors' levels were 0.15 eV from measured ones on average, but the seven deeper than 0.1 eV were 0.4 off and the worst 1.4; formation energies were 0.5 eV off for Schottky and Frenkel pairs, nearly all in halides, and a like calculation of neutral oxygen vacancies was 0.8 eV off."}, "notes": ["Charges from +1 to −1 were calculated, in a supercell of 48 atoms whose images lie 10.3 Å apart. There, at one mean-value k-point, away from Γ, VASP relaxed eleven defect structures with PBEsol, and then, with r²SCAN, the best at each charge that the defect held. A relaxation stops, often at its first step in the second functional, once it is predicted to gain under 4 meV more in the first or 8 meV in the second, and that gain is counted. One that runs out of steps may have up to 50 meV left. The size correction (after Kumagai and Oba) uses a static permittivity of 9.0 to 9.1 by axis. Of two sites it is on the one that is lowest at a charge of +1, by 0.10 eV in PBEsol. Its other charges were started only there, and on another site its levels may differ.", "The remaining notes are on the crystal's structure and ground state.", "The gap in r²SCAN is typically 20 to 30% too narrow, by our tests."], "caution": "Some of these results are doubtful; see the notes after them.", "structure": {"cell": {"a": 3.908, "c": 19.163}, "sites": [["Zn", "3a", 0, 0, 0], ["Zn", "3a", 0, 0, 0.4926], ["Se", "3a", 0, 0, 0.6207], ["S", "3a", 0, 0, 0.1216]], "relaxed_in": "r²SCAN", "starting_structure": "a calculated one from the Materials Project"}, "values": {"host_band_gap_eV": 2.61, "stable_charges": [1, 0], "transition_levels": [{"charges": "+1/0", "above_valence_band_eV": 2.58, "below_conduction_band_eV": 0.03, "kind": "shallow donor"}], "formation_energy_with_fermi_level_at_valence_band_top_eV": {"+1": -1.49, "0": 1.1, "-1": 4.35}, "formation_energy_with_fermi_level_in_mid_gap_eV": -0.18, "growth_for_these_energies": {"favours_the_defect": "most", "chemical_potentials_from_elements_at_0_K_eV": {"Al": -0.28, "Zn": 0.0}, "in_equilibrium_with": ["the phases into which the crystal would decompose, in its place", "elemental Zn", "solid ZnSe from the Materials Project", "solid ZnAl₂S₄ from the Materials Project"]}}, "ground_state": {"method": "r²SCAN", "program": "our DFT code", "energy_above_hull_meV_per_atom": 13, "magnetic_order": "none"}, "notes_on_the_results": {"notes": ["Aligned by the mean electrostatic potential, HSE06's valence-band top lies 0.36 eV below r²SCAN's, and its conduction-band bottom 0.22 eV above r²SCAN's, whose gap is 2.03 eV with the supercell's settings. Unless it is said below, a deep level stays put while those edges move, so its depth changes by that edge's shift.", "The level (+1/0) is shallow: no deeper state of its electron was found by a search that began in PBEsol, and a hydrogen-like model with a calculated band mass of 0.18 free-electron masses binds it by roughly 0.029 eV. No negative state was found to be stable in the gap (though the crossing (+1/−1) lies only 0.30 eV inside the conduction band).", "At a charge of +1, it has 1 S at 2.27 Å and 3 Se at 2.38 Å, where Zn had 1 S at 2.33 Å and 3 Se at 2.42 Å.", "At a charge of −1 it or the atoms near it can rearrange, but the best such structure that was found misses being stable by 0.63 eV where it comes nearest: it has 1 S at 2.32 Å, 1 Zn at 2.44 Å and 3 Se at 2.45 to 2.70 Å, where Zn had 1 S at 2.33 Å and 3 Se at 2.42 Å, and lies 0.6 Å off the site, and one Zn atom has moved 1.1 Å towards the defect's site.", "These energies put the crystal 13 meV per atom above its competing phases of other formulas, which is within the functional's error, so it is taken as level with them, which narrows the chemical potentials' range or fixes them.", "With the Fermi level less than 1.49 eV above the valence-band top its energy is below zero, so it would form until it had pushed the Fermi level back.", "Only the nearest neighbours are listed, so longer bonds may be left out. HSE06 often makes so wide a gap too narrow, by a few tenths of an eV or, in the widest, by over 2 eV, so levels may lie further from one edge or both than is given, and one just inside the true gap may be missed. The edges' error also passes into the formation energies of charged states, and of those with a shallow or localised carrier.", "Another form of this crystal is 3 meV per atom lower, so this one may be unstable to a distortion that this supercell can't hold."]}, "run_times": {"this_property": ["Our DFT code, r²SCAN single point (4 atoms, 108 k-points): 5 s on 4 vCPUs (AMD EPYC).", "Our DFT code, HSE06 single point (4 atoms, 108 k-points): 12 s on 16 vCPUs (AMD EPYC).", "Our DFT code, r²SCAN single point with band energies (4 atoms, 256 k-points, bands at 4 k-points): 6 s on 4 vCPUs (AMD EPYC).", "Our DFT code, r²SCAN DFPT Γ-point phonons, permittivity and Born charges with their ground state (4 atoms, 196 k-points, further k-points of its own for the field's response): 41 s on 4 vCPUs (AMD EPYC).", "pydefect, finite-size charge corrections, 10 runs: 2 to 4 s each on 4 vCPUs (AMD EPYC), summing to 25 s.", "Its runs, timed or not, include those on the perfect crystal, and any on an element, but not those behind its hull of competing phases."]}}